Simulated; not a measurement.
{"subject": "A step of wet etching: the Si–O bond of Si(CH₃)₃–OSi(OH)₃, attacked in water by HF with acetic acid, with 3 further water molecules", "context": "The cluster is a free molecule that stands for one site of a silylated oxide or low-k film, with no lattice to hold it. The etchant is met in HF diluted with acetic acid. Clusters and etchants are crossed systematically, so this needn't be a workable etch, and one step's rate isn't a film's etch rate.", "cluster_smiles": "C[Si:1](C)(C)[O:2][Si](O)(O)O", "etchant_smiles": "[FH:3].CC(O)=O", "numbered_atoms": "1 is the centre, 2 leaves it, and 3 or an atom like it attacks. Protons on N, O, S and halogens are free to move, so the names are of the starting forms.", "total_charge": 0, "method": {"search": "A learned potential (OrbMol-v2), with a correction for the solvent that we fitted to DFT, searched at random for the complexes, intermediates and saddles, with protons passing directly or by way of the other molecules. It kept only paths on which the named etchant breaks the named bond, though a water may bind the centre too, and which leave the cluster's other bonds whole. So an attack by another of the molecules, on another bond or on a capping group may be faster. Most of that search ran on a quicker network that we taught to copy the potential, which then refined the lowest. All structures are closed shells, so no path by way of radicals, or of the solid's own electrons and holes, was searched.", "structures_and_vibrations": "B3LYP-D4 in PySCF, in a C-PCM continuum of water with SMD's radii (but at least 2 Å for metals), then converged the lowest candidates, followed each saddle downhill to both its ends by relaxations in short steps, and gave the vibrations, by differences of its forces. Its basis is def2-SVP on H to F, and def2-TZVP on heavier atoms without the main groups' f functions, with diffuse functions on N, chalcogens and halogens. Every structure, vibration and energy here is from DFT or beyond. ", "energies": "Final energies are single points by PySCF, in the def2-TZVPD basis with density fitting, in SMD's continuum of water at 25 °C, with SMD18's radii for Br and I and at least 2 Å for each metal. Elements past Kr have def2's scalar-relativistic core potentials, and there is no other relativity, no spin–orbit coupling and no counterpoise correction. The second continuum is C-PCM, with 1.2 times the van der Waals radii (1.32 Å for H, and at least 2.4 Å for metals) and no surface tensions. The values in a vacuum are on the same structures. There most ions with two or more negative charges don't bind their last electrons, which only the basis holds in. CCSD(T) is a composite estimate of its basis limit in a vacuum, with ωB97M-V's solvation energy added: Hartree–Fock in quadruple zeta, MP2's correlation extrapolated from triple and quadruple zeta (both by PySCF), and Psi4's DLPNO-CCSD(T) less its local MP2 in triple zeta, with its normal cut-offs, but for a tight one on pairs and looser ones on triples. The bases are jun-cc-pV(n+d)Z for H, B to F and Al to Cl, cc-pwCVnZ for the d block, and aug-cc-pwCVnZ less its highest diffuse shell for the heavier p block, with core potentials from Cu on. The d block's outer cores and the heavier p block's d shells are correlated, and other cores are frozen. On 14 small reactions of ours, the local approximation was 0.014 eV (0.6% of their mean size) from canonical CCSD(T) on average, and at most 0.04 eV (3%), and bound every complex a little too weakly.", "charges_and_bond_orders": "Charges, Wiberg's bond orders (both in intrinsic atomic orbitals) and frontier levels are ωB97M-V's in SMD. Atoms are numbered by their lines in that point's own structure, and angles are in degrees.", "free_energies": "A free energy adds to each method's energy the zero-point and thermal terms of a rigid rotor and harmonic oscillator, with Grimme's free-rotor entropy for soft modes, at 1 mol/L. Each state is the lowest arrangement that was found for it, with no symmetry number or entropy of conformers, so values are for one bond. Changes of conformer and of hydrogen bonds, the moves of protons away from an intermediate's centre or within the reactants' and products' complexes, and a metal's uptake of water are all taken to be fast.", "barriers_and_rates": "The barrier is the largest rise in free energy along the path, from the separate reactants, their complex, or any intermediate that is reached before that rise's top. B3LYP-D4, with estimated thermal terms, judges which minima off the path are so reached. But where such a minimum seemed deep enough to raise the barrier, and its way in lay within about 30 kJ/mol of that top, ωB97M-V at 25 °C settles it for all methods. Every method's barrier is along the path that is lowest by ωB97M-V, which needn't be its own lowest. Rates are Eyring's, with no tunnelling or recrossing. The continuum is that of pure water at 25 °C at every temperature, which is a rough stand-in for a hot or concentrated bath, and its own entropy is counted in the energy. Bringing molecules together costs a gas's entropy here, so a barrier from the separate reactants probably grows too fast with temperature, by roughly 15 kJ/mol in 100 K, and these rates give no reliable activation energy."}, "known_errors": "These calculations missed their check against measurements, in every method. On 31 measured rates of molecules in water, ωB97M-V's barriers are 13 kJ/mol (17%) off on average, which is over a hundredfold in rate. It orders 49 of 53 clearly different pairs of molecules' rates rightly, but its differences are about as far off as the measured ones are large. Against 19 etch rates of Si, Ge and their compounds, each taken as one site's barrier, it's 27 kJ/mol (30%) off, and orders only 16 of 21 clear pairs rightly, so it doesn't predict selectivities. Its 22 activation energies are 30 kJ/mol (51%) too low on average. No molecule tested an oxidation, fluoride's attack on Si, or any bond of Si or Ge but Si–O, and nothing tested HfO₂, ZrO₂, a low-k film or any III–V compound but AlN. For Si–O bonds, ωB97M-V's barriers are 13 kJ/mol (19%) too high on average for four methylsiloxanes with H₃O⁺ and OH⁻, but 30 (30%) too low against six etch rates of silica. In our own tests, three new searches in place of the one, with an earlier and less thorough way of following them up, moved 102 barriers by 4 kJ/mol (6%) on average, 13 of them by over 10, and by at most 26. Converging and vibrating the structures again in a triple-zeta basis on every atom moved 21 smaller cases' barriers by 1.2 kJ/mol (1.4%) on average, and by at most 4. The forces leave out the grid's response. Adding it, on a finer grid, moved 34 structures' free energies by 0.3 kJ/mol on average (0.4% of a typical barrier), and by at most 3.", "separate_reactants": {"about": "The zero of every level is the cluster alone at 1 mol/L, and the etchant together with its waters at 1 mol/L, each in the continuum. That leaves out the coming together of C₂H₄O₂ and HF from a dilute bath, whose free energy is +5 kJ/mol by ωB97M-V at 1 mol/L, from three waters round each.", "cluster": {"centre": "Si2", "centre's_charge": 1.6, "centre's_neighbours": [{"atoms": "Si2–O5", "group": "O(Si), which leaves", "length_ang": 1.676, "bond_order": 0.69, "charge": -1.01, "hydrogen_bonds_accepted": 0}, {"atoms": "Si2–C1", "group": "CH₃", "length_ang": 1.861, "bond_order": 0.84, "charge": -0.91, "angle_from_the_leaving_atom": 106}, {"atoms": "Si2–C3", "group": "CH₃", "length_ang": 1.864, "bond_order": 0.83, "charge": -0.92, "angle_from_the_leaving_atom": 108}, {"atoms": "Si2–C4", "group": "CH₃", "length_ang": 1.864, "bond_order": 0.83, "charge": -0.92, "angle_from_the_leaving_atom": 108}], "highest_filled_eV": -10.325, "lowest_empty_eV": 0.655, "imaginary_modes_counted_as_real_per_cm": ["32i"]}, "etchant_with_its_waters": {"molecules": "C₂H₄O₂ + HF + 3 H₂O", "highest_filled_eV": -10.749}}, "mechanism": "associative: the centre takes a new group, and the bond breaks afterwards", "lowest_path_found": [{"point": "the reactants' complex", "molecules": "Si₂C₃H₁₂O₄ + C₂H₄O₂ + HF + 3 H₂O", "free_energy_at_25_C_kJ_per_mol": {"ωB97M-V": 12.6, "PBE0-D3(BJ)": 7.0, "r²SCAN-D4": 5.8, "LC-ωPBE-D3(BJ)": 11.5, "ωB97M-V in C-PCM": 14.3}, "energy_without_thermal_terms_by_ωB97M-V_kJ_per_mol": -47.4, "centre": "Si2", "centre's_charge": 1.59, "centre's_neighbours": [{"atoms": "Si2–O5", "group": "O(Si), which leaves", "length_ang": 1.674, "bond_order": 0.69, "charge": -1.0, "hydrogen_bonds_accepted": 0}, {"atoms": "Si2–C1", "group": "CH₃", "length_ang": 1.864, "bond_order": 0.83, "charge": -0.91, "angle_from_the_leaving_atom": 108}, {"atoms": "Si2–C3", "group": "CH₃", "length_ang": 1.861, "bond_order": 0.84, "charge": -0.9, "angle_from_the_leaving_atom": 107}, {"atoms": "Si2–C4", "group": "CH₃", "length_ang": 1.864, "bond_order": 0.83, "charge": -0.91, "angle_from_the_leaving_atom": 108}], "imaginary_modes_counted_as_real_per_cm": ["8i"]}, {"point": "saddle 1", "what": "Between the two ends of its descents, Si2–F10 forms, H36 moves from O17 to O15 and H40 moves from F10 to O17.", "unstable_mode_per_cm": "300i", "that_mode_mostly_changes": ["O17–H36", "O15–H36"], "free_energy_at_25_C_kJ_per_mol": {"ωB97M-V": 88.6, "PBE0-D3(BJ)": 91.2, "r²SCAN-D4": 83.2, "LC-ωPBE-D3(BJ)": 90.7, "ωB97M-V in C-PCM": 106.7}, "energy_without_thermal_terms_by_ωB97M-V_kJ_per_mol": 27.7, "centre": "Si2", "centre's_charge": 1.54, "centre's_neighbours": [{"atoms": "Si2–O5", "group": "O(Si), which leaves", "length_ang": 1.897, "bond_order": 0.43, "charge": -1.01, "hydrogen_bonds_accepted": 1}, {"atoms": "Si2–C1", "group": "CH₃", "length_ang": 1.883, "bond_order": 0.83, "charge": -0.88, "angle_from_the_leaving_atom": 92}, {"atoms": "Si2–C3", "group": "CH₃", "length_ang": 1.882, "bond_order": 0.83, "charge": -0.88, "angle_from_the_leaving_atom": 93}, {"atoms": "Si2–C4", "group": "CH₃", "length_ang": 1.887, "bond_order": 0.83, "charge": -0.88, "angle_from_the_leaving_atom": 93}, {"atoms": "Si2–F10", "group": "F", "length_ang": 1.945, "bond_order": 0.32, "charge": -0.65, "hydrogen_bonds_accepted": 1, "angle_from_the_leaving_atom": 177}], "other_changing_bonds": [{"atoms": "F10–H40", "length_ang": 1.479, "bond_order": 0.17}, {"atoms": "O15–H36", "length_ang": 1.148, "bond_order": 0.48}, {"atoms": "O17–H36", "length_ang": 1.278, "bond_order": 0.36}, {"atoms": "O17–H40", "length_ang": 1.02, "bond_order": 0.67}]}, {"point": "intermediate 1", "what": "an adduct", "molecules": "Si₂C₃H₁₂O₄F⁻ + C₂H₄O₂ + H₃O⁺ + 2 H₂O", "free_energy_at_25_C_kJ_per_mol": {"ωB97M-V": 88.2, "PBE0-D3(BJ)": 92.3, "r²SCAN-D4": 83.7, "LC-ωPBE-D3(BJ)": 91.4, "ωB97M-V in C-PCM": 104.7}, "energy_without_thermal_terms_by_ωB97M-V_kJ_per_mol": 22.6, "centre": "Si2", "centre's_charge": 1.54, "centre's_neighbours": [{"atoms": "Si2–O5", "group": "O(Si), which leaves", "length_ang": 1.903, "bond_order": 0.42, "charge": -1.01, "hydrogen_bonds_accepted": 1}, {"atoms": "Si2–C1", "group": "CH₃", "length_ang": 1.885, "bond_order": 0.83, "charge": -0.88, "angle_from_the_leaving_atom": 92}, {"atoms": "Si2–C3", "group": "CH₃", "length_ang": 1.884, "bond_order": 0.83, "charge": -0.88, "angle_from_the_leaving_atom": 93}, {"atoms": "Si2–C4", "group": "CH₃", "length_ang": 1.889, "bond_order": 0.83, "charge": -0.88, "angle_from_the_leaving_atom": 92}, {"atoms": "Si2–F10", "group": "F", "length_ang": 1.92, "bond_order": 0.33, "charge": -0.65, "hydrogen_bonds_accepted": 1, "angle_from_the_leaving_atom": 177}]}, {"point": "saddle 2", "what": "Between the two ends of its descents, Si2–O5 breaks, H30 moves from O16 to O13, H35 moves from O15 to O16 and H38 moves from O13 to O5.", "unstable_mode_per_cm": "348i", "that_mode_mostly_changes": ["O5–H38", "O13–H38"], "free_energy_at_25_C_kJ_per_mol": {"ωB97M-V": 92.0, "PBE0-D3(BJ)": 92.9, "r²SCAN-D4": 84.2, "LC-ωPBE-D3(BJ)": 94.2, "ωB97M-V in C-PCM": 112.1}, "energy_without_thermal_terms_by_ωB97M-V_kJ_per_mol": 29.3, "centre": "Si2", "centre's_charge": 1.55, "centre's_neighbours": [{"atoms": "Si2–O5", "group": "O(Si), which leaves", "length_ang": 2.081, "bond_order": 0.31, "charge": -0.98, "hydrogen_bonds_accepted": 1}, {"atoms": "Si2–C1", "group": "CH₃", "length_ang": 1.879, "bond_order": 0.84, "charge": -0.89, "angle_from_the_leaving_atom": 91}, {"atoms": "Si2–C3", "group": "CH₃", "length_ang": 1.883, "bond_order": 0.84, "charge": -0.88, "angle_from_the_leaving_atom": 85}, {"atoms": "Si2–C4", "group": "CH₃", "length_ang": 1.879, "bond_order": 0.84, "charge": -0.89, "angle_from_the_leaving_atom": 89}, {"atoms": "Si2–F10", "group": "F", "length_ang": 1.818, "bond_order": 0.41, "charge": -0.63, "hydrogen_bonds_accepted": 1, "angle_from_the_leaving_atom": 177}], "other_changing_bonds": [{"atoms": "O5–H38", "length_ang": 1.319, "bond_order": 0.31}, {"atoms": "O13–H38", "length_ang": 1.127, "bond_order": 0.51}, {"atoms": "O15–H35", "length_ang": 1.052, "bond_order": 0.6}, {"atoms": "O16–H35", "length_ang": 1.455, "bond_order": 0.23}]}, {"point": "the products' complex", "molecules": "SiC₃H₉F + SiH₄O₄ + C₂H₄O₂ + 3 H₂O", "free_energy_at_25_C_kJ_per_mol": {"ωB97M-V": 7.3, "PBE0-D3(BJ)": 11.6, "r²SCAN-D4": 7.8, "LC-ωPBE-D3(BJ)": 14.5, "ωB97M-V in C-PCM": 21.0}, "energy_without_thermal_terms_by_ωB97M-V_kJ_per_mol": -54.9, "centre": "Si2", "centre's_charge": 1.65, "centre's_neighbours": [{"atoms": "Si2–O5", "group": "OH(Si), which leaves", "length_ang": 5.12, "bond_order": 0, "charge": -0.94, "hydrogen_bonds_accepted": 0}, {"atoms": "Si2–C1", "group": "CH₃", "length_ang": 1.855, "bond_order": 0.84, "charge": -0.92}, {"atoms": "Si2–C3", "group": "CH₃", "length_ang": 1.856, "bond_order": 0.85, "charge": -0.92}, {"atoms": "Si2–C4", "group": "CH₃", "length_ang": 1.854, "bond_order": 0.84, "charge": -0.92}, {"atoms": "Si2–F10", "group": "F", "length_ang": 1.668, "bond_order": 0.58, "charge": -0.58, "hydrogen_bonds_accepted": 1}], "imaginary_modes_counted_as_real_per_cm": ["67i"]}], "barrier": {"at_25_C_kJ_per_mol": {"ωB97M-V": 92.0, "PBE0-D3(BJ)": 92.9, "r²SCAN-D4": 84.2, "LC-ωPBE-D3(BJ)": 94.2, "ωB97M-V in C-PCM": 112.1}, "range_over_the_methods_kJ_per_mol": 27.9, "that_range_as_percent_of_ωB97M-V's_barrier": 30, "by_ωB97M-V_it_runs": "from the separate reactants to saddle 2", "its_parts_by_ωB97M-V_kJ_per_mol": {"energy_in_a_vacuum": 88.5, "the_continuum": -59.3, "zero_point_energy": 1.9, "thermal_enthalpy": -2.4, "minus_T_times_entropy": 63.2}, "the_same_rise_by_the_structures'_B3LYP-D4_kJ_per_mol": 98.9}, "rates": [{"celsius": 25, "barrier_by_ωB97M-V_kJ_per_mol": 92.0, "log10_of_the_rate_per_second_with_1_mol_per_L_of_etchant_with_its_parts_together": {"ωB97M-V": -3.3, "PBE0-D3(BJ)": -3.5, "r²SCAN-D4": -2.0, "LC-ωPBE-D3(BJ)": -3.7, "ωB97M-V in C-PCM": -6.8}}, {"celsius": 80, "barrier_by_ωB97M-V_kJ_per_mol": 104.0, "log10_of_the_rate_per_second_with_1_mol_per_L_of_etchant_with_its_parts_together": {"ωB97M-V": -2.5, "PBE0-D3(BJ)": -2.7, "r²SCAN-D4": -1.4, "LC-ωPBE-D3(BJ)": -2.9, "ωB97M-V in C-PCM": -5.5}}], "net_reaction": {"about": "That bond's reaction with the neutral reagent, between separate molecules in the continuum with no explicit water, each at 1 mol/L but for water, which is pure. Against eight measured equilibria, ωB97M-V's net reactions are 28 kJ/mol (109%) too favourable for the four in which HF replaces a borate's OH, and 6 (47%) off on average for the rest. Against the NBS tables (Wagman et al., J. Phys. Chem. Ref. Data 11, Suppl. 2, 1982), ωB97M-V in SMD hydrates a lone HF 14 kJ/mol (43%) too weakly, and a water 4 kJ/mol (16%) too strongly, which by itself makes the side with HF too high.", "smiles": "C[Si](C)(C)O[Si](O)(O)O + F >> C[Si](C)(C)F + O[Si](O)(O)O", "free_energy_at_25_C_kJ_per_mol": {"ωB97M-V": -38.7, "PBE0-D3(BJ)": -36.5, "r²SCAN-D4": -41.7, "LC-ωPBE-D3(BJ)": -35.2, "CCSD(T)": -36.7, "ωB97M-V in C-PCM": -35.7}, "energy_without_thermal_terms_by_ωB97M-V_kJ_per_mol": -29.1}, "starts_in_the_search": 7962, "series": ["Si–OSi(OH)₃, with OH or CH₃ on the centre, in which what changes is the number of CH₃ groups on the centre", "Si(CH₃)₃–OSi(OH)₃ with each etchant"], "structures_ang": {"the separate cluster": ["C 0.528 1.488 2.069", "Si 0.647 0.422 0.548", "C 1.447 1.340 -0.864", "C 1.530 -1.180 0.903", "O -0.928 0.057 0.106", "Si -1.859 -0.747 -0.932", "O -2.754 -1.910 -0.203", "O -0.844 -1.360 -2.069", "O -3.027 0.198 -1.583", "H 0.018 0.955 2.888", "H -0.031 2.415 1.860", "H 1.535 1.771 2.421", "H 0.890 2.262 -1.099", "H 1.481 0.718 -1.773", "H 2.481 1.623 -0.605", "H 1.024 -1.739 1.708", "H 1.561 -1.822 0.007", "H 2.569 -0.990 1.221", "H -2.290 -2.606 0.285", "H -1.220 -1.874 -2.798", "H -2.757 0.979 -2.088"], "the reactants' complex": ["C -0.969 -2.295 -3.177", "Si -0.425 -0.671 -2.442", "C 1.265 -0.183 -3.050", "C -1.680 0.669 -2.764", "O -0.295 -0.882 -0.787", "Si -1.041 -1.049 0.625", "O -1.011 0.404 1.397", "O -2.583 -1.511 0.326", "O -0.338 -2.199 1.556", "F 2.268 -1.953 1.891", "C 1.509 3.571 -1.244", "C 1.145 2.516 -0.243", "O -0.142 2.479 0.045", "O 1.963 1.740 0.249", "O -0.819 -2.180 4.319", "O -0.143 0.402 3.918", "O 2.186 0.320 2.528", "H -0.242 -3.093 -2.952", "H -1.949 -2.600 -2.774", "H -1.061 -2.216 -4.273", "H 1.586 0.775 -2.612", "H 2.014 -0.949 -2.790", "H 1.260 -0.071 -4.147", "H -1.789 0.843 -3.848", "H -2.669 0.390 -2.364", "H -1.372 1.616 -2.294", "H -0.759 0.450 2.360", "H -3.214 -1.557 1.059", "H 0.647 -2.176 1.660", "H -0.416 1.048 4.587", "H 1.039 4.528 -0.976", "H 1.108 3.268 -2.225", "H 2.597 3.680 -1.312", "H -0.391 1.691 0.622", "H 2.004 0.853 1.709", "H -1.747 -2.351 4.540", "H -0.420 -0.495 4.243", "H -0.756 -2.323 3.348", "H 2.255 -0.906 2.185", "H 1.385 0.417 3.105"], "saddle 1": ["C 0.761 1.717 -0.381", "Si -0.864 1.274 0.461", "C -1.504 2.435 1.797", "C -1.962 -0.120 -0.180", "O 0.005 0.136 1.705", "Si -0.339 -0.352 3.205", "O 0.604 -1.631 3.596", "O -1.929 -0.754 3.383", "O -0.053 0.767 4.378", "F -1.741 2.383 -0.875", "C 3.087 -2.874 -0.418", "C 2.323 -2.120 0.629", "O 1.303 -1.428 0.158", "O 2.607 -2.142 1.827", "O 0.256 0.430 -3.840", "O 0.311 -1.729 -2.440", "O -1.686 1.780 -3.300", "H 0.852 1.187 -1.343", "H 0.788 2.795 -0.604", "H 1.639 1.465 0.230", "H -2.037 3.299 1.378", "H -0.665 2.814 2.405", "H -2.195 1.913 2.479", "H -1.829 -0.248 -1.266", "H -1.772 -1.088 0.305", "H -3.021 0.143 -0.018", "H 1.377 -1.811 3.007", "H -2.341 -1.255 2.663", "H -0.600 1.566 4.384", "H 0.899 -2.387 -2.840", "H 3.415 -2.180 -1.207", "H 3.949 -3.384 0.026", "H 2.417 -3.611 -0.887", "H 0.199 0.163 -4.773", "H 0.280 -0.429 -3.279", "H -0.663 1.067 -3.581", "H 0.659 -1.593 -1.531", "H 0.814 -0.843 0.858", "H -1.646 2.610 -3.801", "H -1.700 2.035 -2.312"], "intermediate 1": ["C -1.853 2.040 0.601", "Si -0.690 0.979 -0.435", "C -1.425 0.104 -1.931", "C 1.167 0.988 -0.086", "O -0.945 -0.534 0.691", "Si -1.100 -2.120 0.523", "O 0.058 -2.663 -0.534", "O -2.517 -2.642 -0.130", "O -0.952 -2.858 1.980", "F -0.378 2.545 -1.502", "C 1.036 0.506 4.958", "C 0.490 -0.258 3.789", "O -0.249 0.467 2.976", "O 0.716 -1.455 3.599", "O 2.009 -1.603 -2.099", "O 1.235 -0.238 -4.070", "O 1.056 2.181 -3.574", "H -1.287 2.824 1.132", "H -2.571 2.556 -0.057", "H -2.420 1.463 1.346", "H -1.474 0.749 -2.819", "H -2.449 -0.228 -1.693", "H -0.849 -0.795 -2.194", "H 1.403 1.834 0.582", "H 1.519 0.066 0.398", "H 1.744 1.142 -1.010", "H 0.087 -3.615 -0.716", "H -3.328 -2.514 0.384", "H -0.323 -2.419 2.604", "H 0.346 -0.548 -4.318", "H 1.748 1.261 4.588", "H 0.221 1.045 5.465", "H 1.541 -0.168 5.660", "H 2.566 -1.059 -1.520", "H 1.531 -0.788 -3.228", "H 1.273 -1.928 -1.520", "H 1.158 0.808 -3.826", "H -0.533 -0.025 2.126", "H 0.506 2.350 -2.747", "H 1.935 2.550 -3.393"], "saddle 2": ["C 3.328 0.005 -0.235", "Si 1.522 -0.176 -0.720", "C 0.623 -1.808 -0.452", "C 0.631 1.367 -1.318", "O 0.909 0.276 1.216", "Si 1.627 0.108 2.649", "O 2.601 1.429 2.860", "O 2.519 -1.265 2.836", "O 0.521 -0.020 3.849", "F 1.966 -0.625 -2.425", "C -3.653 1.331 1.717", "C -2.210 1.052 2.034", "O -1.507 0.582 1.038", "O -1.733 1.255 3.159", "O -1.876 -1.675 -2.862", "O -2.767 0.122 -1.359", "O 0.061 -0.825 -4.180", "H 3.728 -0.954 0.137", "H 3.493 0.766 0.540", "H 3.925 0.285 -1.117", "H 1.068 -2.345 0.401", "H -0.433 -1.629 -0.199", "H 0.663 -2.463 -1.335", "H -0.331 1.098 -1.780", "H 0.433 2.094 -0.518", "H 1.237 1.859 -2.095", "H 3.119 1.472 3.677", "H 3.376 -1.318 2.390", "H -0.323 0.470 3.676", "H -2.277 0.264 -0.512", "H -4.179 1.712 2.601", "H -3.714 2.063 0.898", "H -4.135 0.405 1.365", "H 0.820 -0.715 -3.545", "H -2.232 -0.935 -2.205", "H -1.544 -2.413 -2.321", "H -3.684 -0.061 -1.101", "H -0.399 0.444 1.192", "H -1.054 -1.293 -3.420", "H -0.119 0.059 -4.535"], "the products' complex": ["C 0.367 -1.996 2.488", "Si 1.875 -2.055 1.408", "C 3.085 -3.363 1.926", "C 2.660 -0.393 1.166", "O 1.102 2.678 -0.385", "Si -0.178 2.952 0.599", "O -1.475 3.529 -0.211", "O -0.572 1.630 1.476", "O 0.390 4.120 1.599", "F 1.332 -2.527 -0.096", "C -0.498 1.748 -3.587", "C -0.415 0.552 -2.689", "O 0.378 0.452 -1.753", "O -1.295 -0.395 -2.958", "O -1.244 -2.214 -1.028", "O -3.311 1.769 -1.085", "O -2.330 -0.217 0.522", "H -0.359 -1.258 2.115", "H -0.125 -2.981 2.536", "H 0.654 -1.707 3.513", "H 3.930 -3.426 1.221", "H 2.602 -4.352 1.985", "H 3.492 -3.123 2.923", "H 1.926 0.343 0.806", "H 3.490 -0.445 0.443", "H 3.065 -0.029 2.125", "H -2.156 2.894 -0.563", "H -1.187 0.944 1.116", "H -0.226 4.512 2.234", "H -3.168 1.522 -2.011", "H -0.731 1.448 -4.618", "H -1.322 2.386 -3.226", "H 0.435 2.323 -3.547", "H -0.337 -2.425 -0.727", "H -1.245 -1.127 -2.270", "H -1.697 -3.063 -1.151", "H -3.037 0.976 -0.563", "H 0.995 1.894 -0.974", "H -2.904 -0.584 1.211", "H -1.965 -0.993 0.033"]}, "run_times": ["search by a learned potential (OrbMol-v2) plus a model of solvation (40 atoms): 1,009 s on 32 vCPUs (Intel Xeon).", "convergence of saddles, with the descents to their ends, by B3LYP-D4 in C-PCM water, in PySCF, 3 runs (40 atoms): 1,413 to 3,149 s each on 16 vCPUs (AMD EPYC, Intel Xeon).", "relaxation of the lowest candidates by B3LYP-D4 in C-PCM water, in PySCF, 3 runs (40 atoms): 854 to 1,063 s each on 16 vCPUs (AMD EPYC).", "vibrations by B3LYP-D4 in C-PCM water, in PySCF, 10 runs (40 atoms): 754 to 1,211 s each on 32 vCPUs (AMD EPYC, Intel Xeon).", "def2-TZVPD single points in PySCF, in four functionals in SMD water, and in ωB97M-V also in C-PCM and a vacuum, 6 runs (40 atoms): 750 to 1,716 s each on 16 vCPUs (AMD EPYC).", "search by a learned potential (OrbMol-v2) plus a model of solvation, 3 runs (14 to 21 atoms): 19 to 799 s each on 16 vCPUs (AMD EPYC, Intel Xeon).", "relaxation of the lowest candidates by B3LYP-D4 in C-PCM water, in PySCF (21 atoms): 327 s on 8 vCPUs (AMD EPYC).", "vibrations by B3LYP-D4 in C-PCM water, in PySCF, 2 runs (19 to 21 atoms): 214 to 338 s each on 16 vCPUs (AMD EPYC).", "relaxation of the lowest candidates by B3LYP-D4 in C-PCM water, in PySCF, 4 runs (2 to 19 atoms): 12 to 205 s each on 4 vCPUs (AMD EPYC, Intel Xeon).", "search by a learned potential (OrbMol-v2) plus a model of solvation, 2 runs (2 to 9 atoms): 11 to 208 s each on 4 vCPUs (AMD EPYC).", "vibrations by B3LYP-D4 in C-PCM water, in PySCF, 3 runs (2 to 14 atoms): 7 to 202 s each on 4 vCPUs (AMD EPYC).", "def2-TZVPD single points in PySCF, in four functionals in SMD water, and in ωB97M-V also in C-PCM and a vacuum, 5 runs (2 to 21 atoms): 11 to 441 s each on 4 vCPUs (AMD EPYC, Intel Xeon)."]}